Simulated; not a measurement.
{"formula": "HfTi5N4", "space_group": "C2/m", "property": "plasma frequency and Fermi velocity", "method": {"name": "r²SCAN", "program": "The DFT code and BoltzTraP2 26.3.1", "known_error": "In our tests on 28 metals, its plasma frequencies missed the measured ones by 13% in the median and were mostly too high, most of all in the magnets Fe and FeSn, at 1.7 and 2.6 times the measured."}, "notes": ["BoltzTraP2 interpolated the bands from 481 irreducible k-points. The sums over the Fermi surface are at 300 K, without spin–orbit coupling. The plasma frequency is Drude's, unscreened. All electrons are taken to have one mean free path λ, which isn't calculated. Correlations that make electrons heavier are left out."], "structure": {"cell": {"a": 13.018, "b": 3.056, "c": 6.128, "beta": 104.74}, "sites": [["Hf", "2a", 0, 0, 0], ["Ti", "2c", 0, 0, 0.5], ["Ti", "4i", 0.3262, 0, 0.6771], ["Ti", "4i", 0.3338, 0, 0.1506], ["N", "4i", 0.1716, 0, 0.0885], ["N", "4i", 0.4949, 0, 0.7358]], "relaxed_in": "r²SCAN", "starting_structure": "a calculated one from the Alexandria database"}, "values": {"plasma_frequency_eV": 3.14, "rms_fermi_velocity_1e5_m_per_s": 2.94, "resistivity_times_mean_free_path_1e-16_ohm_m2": 15.4, "lowest_plasma_frequency_eV": 2.52, "highest_plasma_frequency_eV": 3.61, "resistivity_times_mean_free_path_along_best_axis_1e-16_ohm_m2": 11.5, "resistivity_times_mean_free_path_along_worst_axis_1e-16_ohm_m2": 22.5}, "ground_state": {"method": "r²SCAN", "program": "dft", "energy_above_hull_meV_per_atom": 78, "magnetic_order": "none"}, "notes_on_the_results": {"notes": ["The plasma frequency is 3.61 eV along b, 3.21 along c and 2.52 normal to the bc plane, with a root mean square of 3.14. On their own k-mesh, these sums have 0.52 states per eV and atom at the Fermi level.", "The resistivity times λ is 11.5 × 10⁻¹⁶ Ω m² along b, 15.8 at 3° from c and 22.5 at 3° from the normal to the bc plane, with a harmonic mean of 15.4."]}, "run_times": {"this_property": ["r²SCAN single point with band energies, 3 runs (10 atoms, 450 k-points): from 10 s (bands at 176 k-points) to 16 s (bands at 481 k-points) on 16 vCPUs (AMD EPYC), summing to 39 s.", "BoltzTraP2, band interpolation and Boltzmann transport, 2 runs (10 atoms, 5 bands): 3 s (176 irreducible k-points) and 3 s (481 irreducible k-points) on 4 vCPUs (AMD EPYC).", "Together these used 11 vCPU-minutes."]}}